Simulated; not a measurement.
{"formula": "BaZr4(PO4)6", "space_group": "R-3", "property": "point defect", "of": {"defect": "Ba vacancy"}, "method": {"name": "r²SCAN supercell at one k-point, searched from several starting structures in PBEsol, corrected for its size, and set against HSE06's band edges", "program": "VASP 6.6.1, with our DFT code for the band edges and the permittivity, and pydefect 0.10.1 for the correction"}, "notes": ["Charges from +4 to −2 were calculated, in a supercell of 105 atoms whose images lie 9.5 Å apart. There, at one mean-value k-point, away from Γ, VASP relaxed 34 defect structures with PBEsol, and then, with r²SCAN, the best at each charge that the defect held. A relaxation stops, often at its first step in the second functional, once it is predicted to gain under 4 meV more in the first or 8 meV in the second, and that gain is counted. One that runs out of steps may have up to 50 meV left. The size correction (after Kumagai and Oba) uses a static permittivity of 9.3 to 12.1 by axis.", "Only the nearest neighbours are listed, so longer bonds may be left out.", "The remaining notes are on the crystal's structure and ground state.", "The gap in r²SCAN is typically 20 to 30% too narrow, by our tests."], "caution": "Some of these results are doubtful; see the notes after them.", "values": {"stable_charges": null, "transition_levels": null, "formation_energy_with_fermi_level_at_valence_band_top_eV": null, "formation_energy_with_fermi_level_in_mid_gap_eV": null}, "structure": {"cell": {"a": 8.673, "c": 24.121}, "sites": [["Ba", "3a", 0, 0, 0], ["Zr", "6c", 0, 0, 0.1509], ["Zr", "6c", 0, 0, 0.3522], ["P", "18f", 0.0049, 0.2885, 0.7483], ["O", "18f", -0.0201, 0.1818, 0.8013], ["O", "18f", -0.0047, 0.8129, 0.9073], ["O", "18f", 0.0733, 0.223, 0.7002], ["O", "18f", 0.0573, 0.2194, 0.3989]], "relaxed_in": "r²SCAN", "starting_structure": "a measured one from the Crystallography Open Database"}, "ground_state": {"method": "r²SCAN", "program": "our DFT code", "energy_above_hull_meV_per_atom": 0, "magnetic_order": "none"}, "notes_on_the_results": {"notes": ["The band edges are HSE06's, by our DFT code, 6.4 eV apart. Aligned by the mean electrostatic potential, HSE06's valence-band top lies 0.82 eV below r²SCAN's, and its conduction-band bottom 0.37 eV above r²SCAN's, whose gap is 5.24 eV with the supercell's settings. Unless it is said below, a deep level stays put while those edges move, so its depth changes by that edge's shift.", "The defect's levels aren't settled, since at a charge of −1 a run didn't finish or didn't settle.", "The study goes on without counting those runs of the defect, so none of the numbers below is settled. As the Fermi level rises through the gap, the defect's charge goes from +1 to −1, then −2. (+1/−1) isn't settled: at a charge of 0, a further hole may well be held like the one before it, but this method can't show by how much. The charge of +1 may not be stable at all, since the state at a charge of 0 may lie lower. (−1/−2) lies 1.86 eV above the valence-band top and 4.57 eV below the conduction-band bottom: its hole traps itself on a pair of O that were 2.48 Å apart. That comes from the closed shell's own orbital, counted from the band edge, which avoids the self-interaction that spreads such a carrier. This level moves with that edge, so HSE06's shift is no part of its depth.", "At a charge of −2, its 6 nearest O (at first 2.75 Å away) move about 0.1 Å outwards. At a charge of +1, with one unpaired electron and 91% of the atoms' spin on two O, one O atom nearby moves 1.8 Å, and then has 1 O at 1.35 Å. At a charge of −1 the defect has the trapped hole. It is shared by two O, which close from 2.48 to 2.31 Å and hold 59% and 28% of its orbital.", "Formation energy, not settled: −0.73 eV with the Fermi level in mid-gap (2.92 eV at the valence-band top and −7.16 eV at the conduction-band bottom), under the conditions of growth that favour the defect most, with a chemical potential, counted from the element at 0 K, of −7.77 eV for Ba, in equilibrium with O₂ gas at 1000 K and 1 bar, solid ZrP₂O₇ (structure by analogy) and solid Zr₂O(PO₄)₂ from the Materials Project. Under the conditions that favour it least, it costs 3.40 eV more. Where the energy is below zero, the defect would form until it had moved the Fermi level.", "At a charge of −1 the defect can capture an electron from the conduction-band bottom, which frees 4.57 eV. Its luminescence isn't settled, since its levels aren't, so these numbers are only for information. The atoms then move, by 4.0 amu^½ Å in mass-weighted distance, and give 1.60 eV to phonons, so the emission peaks at 2.97 eV. Of that relaxation, 0.45 eV is the correction for the cell's size, mostly for the ions' polarisation beyond it. The motion and its forces are only those within the cell. By the forces that set off that motion, the phonons' mean energy is 78 meV, and so the Huang–Rhys factor is 20. That makes the band 0.83 eV wide at half its height in the cold, and 0.87 eV at 300 K. The two states' parabolas cross 1.4 eV up, which is the classical barrier to capture without light. Any error in HSE06's gap passes into these energies.", "At a charge of +2 and −1 at least one starting structure didn't settle, or rearranged the whole cell, and is left out. At a charge of 0 or above, the vacancy's holes can bond the anions around it in many ways. So further starting structures brought those anions together, or moved one towards the empty site. The most promising new structures, if any, were also relaxed in r²SCAN, and count where it finds them clearly lower. A still lower one isn't ruled out.", "These further numbers aren't settled. By r²SCAN's own states, at +2, +1, 0, −1 and −2, without the trapped one, the metastable (0/−1) lies 0.63 eV above the valence-band top, and (+1/−2) lies 0.93 eV above the valence-band top. A carrier in a wide orbital is counted from its band edge there, and moves with it from r²SCAN to HSE06. The energy of so spread a hole depends on the cell. At its one k-point, the perfect crystal's highest filled level lies 0.01 eV below the valence-band top."], "on_the_method": {"known_error": "This sort of defect wasn't checked systematically, but donors' levels deeper than 0.1 eV were 0.4 eV from measured ones on average, and anion vacancies' 0.6 eV; formation energies were 0.5 eV off for Schottky and Frenkel pairs, nearly all in halides, and a like calculation of neutral oxygen vacancies was 0.8 eV off."}}, "run_times": {"this_property": ["Our DFT code, r²SCAN single point (35 atoms, 25 k-points): 15 s on 4 vCPUs (AMD EPYC).", "Our DFT code, HSE06 single point with band energies (35 atoms, 16 k-points, bands at 2 k-points): 2.0 min on 16 vCPUs (AMD EPYC).", "Our DFT code, r²SCAN single point with band energies (35 atoms, 50 k-points, bands at 4 k-points): 12 s on 16 vCPUs (AMD EPYC).", "Our DFT code, r²SCAN DFPT Γ-point phonons, permittivity and Born charges with their ground state (35 atoms, 25 k-points, further k-points of its own for the field's response): 83 s on 16 vCPUs (AMD EPYC).", "pydefect, finite-size charge corrections, 40 runs: 2 to 5 s each on 4 vCPUs, summing to 1.9 min.", "Its runs, timed or not, include those on the perfect crystal, and any on an element, but not those behind its hull of competing phases."]}}